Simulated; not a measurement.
{"step": "Ta(N(CH3)2)5(NH3)* → Ta(N(CH3)2)5(NH2)* + H*", "face": "ε-TaN(10-11)", "about": "Part of a network of reactions for the thermal atomic layer deposition of TaN on itself. The slab was cut from the crystal at rev-vdW-DF2's lattice (a = 5.210, c = 2.913 Å), and is 9.2 Å thick, with its lowest 58% of atoms held and N outermost. In rev-vdW-DF2 it had the lowest surface energy of 12 endings with the film's own formula, of 4 low-index faces that aren't polar, each in its smallest cell. In rev-vdW-DF2's tests of this slab with Cl, CO and an adatom, a finer k-mesh than the energies' moved an energy of adsorption by up to 0.02 eV (0.7%), a wider cell (where the site was the same) by 0.006 eV (0.3%), and more held layers by 0.03 eV (1.1%), where the percentages are of those energies' mean size. Vibrations are taken on a rigid slab, so by the reduced mass the stretch of a bond to one of its N, other than H's, can be a quarter or more too low. The film is taken to be this form of the crystal, though it may grow in another, or be amorphous.", "method": "Plane-wave PAW DFT in our DFT code. rev-vdW-DF2 made the structures and vibrations, from starts that learned potentials proposed, and r²SCAN+rVV10, optB88-vdW and RPBE are single points on those structures. optB88-vdW is close kin to rev-vdW-DF2, so their agreement shows little, and RPBE has no dispersion, so it binds large fragments too weakly. A star marks what is adsorbed. Each fragment is alone in its cell on a clean face, where a film that grows is crowded and rough. Energies are electronic, with no zero-point energy unless they say so. The slab is Ta84N84, with its lowest 98 atoms held, in a cell of 1.96 nm² by 30 Å, with a dipole correction. Its k-mesh is 2×2 shifted for structures and 2×2 shifted for energies, which are extrapolated from a Gaussian smearing of 0.2 eV. Each energy had a search for lower electronic states. rev-vdW-DF2's also tested for a magnet, and the other methods have spin only where it found one. Wavenumbers are with the slab held still, so by the reduced mass the stretch of a bond to one of its atoms is too low, by up to about half where that atom is much the lighter. Reactants and products are each at their lowest found, and apart, from runs that aren't among those timed here. Atoms count as bonded within 1.22 times the sum of their covalent radii plus 0.1 Å, and hollows of different stacking aren't told apart.", "search": "The learned potential PET-MAD began 18 scans and 40 guesses with the bonds half made, and refined the lowest, which it also tried at 24 other places. Another learned potential climbed from 32 copies of the lowest tops. DFT tried 3 of the lowest paths, and a lower one may exist. Moves between sites and conformers are taken to be faster than the step. One calculator jumped between all these structures, which is the likely cause of any warning on its trajectory's energy.", "known_errors": ["Against 15 barriers of small molecules on Ru, Rh, Ir and NiAl, derived from measurements (three are those of functionals that match molecular beams, one of them RPBE), the mean absolute error was 0.41 eV (46% of the mean size) in rev-vdW-DF2, 0.50 (55%) in r²SCAN+rVV10, 0.35 (39%) in optB88-vdW and 0.16 (18%) in RPBE. On average rev-vdW-DF2 put the 7 from the gas 0.56 eV (77%) too low, the 5 splittings on the surface 0.29 eV (31%) too low and the 3 recombinations 0.28 eV (22%) too high. In rev-vdW-DF2, 29 differences between them of over 0.2 eV (0.87 on average) were 58% off, and 86% had the right sign. So rev-vdW-DF2 missed our pass mark (0.2 eV and 25%, with differences under 50% off and 85% right in sign). RPBE met it. Trends between faces are barely tested. No measured case had a halogen, a precursor or a large ligand, or was on Mo or a silicide.", "In all 26 whole reactions that were checked against tabulated enthalpies (of metal halides, carbonyls and RuO₄), all four methods put the way from the gaseous precursor to the film too far uphill, by a mean 1.6 to 1.9 eV a molecule (47% to 57% of the mean size). Their spread doesn't show this error, and how it's shared among the steps is unknown.", "A random 162 steps were searched again on PET-MAD alone, about three times as hard and from another seed. In rev-vdW-DF2 its top was over 0.1 eV lower (about 14% of a typical barrier) in 24, and that much higher in 11. Only 10 of the lower ones were converged saddles that lead to the products, and those were at most 0.5 eV lower.", "As a test of the program alone, VASP made r²SCAN+rVV10 single points on the same structures for 1099 steps of smaller fragments without spin. Its barriers differed from our DFT code's by a mean 0.004 eV (0.6% of their mean size), and by at most 0.03."], "outcome": "The top is a saddle that was converged on DFT's forces, with a negative curvature along its mode. DFT relaxations from its two sides gave the structures before and after it. Those could stop at 0.05 eV/Å, so either may be a shelf and no true minimum.", "top_above_the_reactants_eV": {"rev-vdW-DF2": 0.89, "r²SCAN+rVV10": 0.95, "optB88-vdW": 0.88, "RPBE": 1.08, "range": "0.20 eV, 21% of their mean size (0.07 eV without RPBE)"}, "reaction_energy_eV": {"rev-vdW-DF2": -2.11, "r²SCAN+rVV10": -2.37, "optB88-vdW": -2.04, "RPBE": -0.61, "range": "1.76 eV, 99% of their mean size (0.33 eV without RPBE)", "signs": "agree"}, "rates": {"about": "By transition-state theory, at kT/h over the highest in free energy of the top and the two sides, with no tunnelling, diffusion or count of equivalent paths. Where two fragments meet, a constant is per site, and is to be multiplied by both coverages. The adsorbate's atoms vibrate harmonically on a rigid slab, with imaginary modes and those under 50 cm⁻¹ raised to that, which understates the entropy of what is loosely bound.", "°C": [200, 300, 400], "forward": {"rev-vdW-DF2_zero_point_change_to_the_top_eV": -0.15, "rev-vdW-DF2_prefactor_over_the_top_at_300_°C_per_s": "2.8e+12", "log10_rate_constant_per_s": {"rev-vdW-DF2": [4.5, 5.9, 6.9], "r²SCAN+rVV10": [3.8, 5.4, 6.5], "optB88-vdW": [4.6, 6.0, 7.0], "RPBE": [2.5, 4.3, 5.6], "range": [2.1, 1.7, 1.4], "range_without_RPBE": [0.8, 0.6, 0.5]}}, "backward": {"rev-vdW-DF2_zero_point_change_to_the_top_eV": -0.13, "rev-vdW-DF2_prefactor_over_the_top_at_300_°C_per_s": "1.2e+15", "log10_rate_constant_per_s": {"rev-vdW-DF2": [-15.6, -10.1, -6.2], "r²SCAN+rVV10": [-19.2, -13.0, -8.7], "optB88-vdW": [-14.8, -9.5, -5.7], "RPBE": [-1.7, 1.4, 3.6], "range": [17.5, 14.4, 12.3], "range_without_RPBE": [4.4, 3.5, 3.0]}}}, "in_rev-vdW-DF2": {"apart": {"Ta(N(CH3)2)5(NH3)*": "H to 1 Ta (×2); C to 1 Ta; N to 1 Ta", "Ta(N(CH3)2)5(NH2)*": "Ta to 1 N and 1 Ta; N to 1 Ta (×2); H to 1 Ta; N to 2 Ta", "H*": "H to 2 Ta"}, "along_the_path": {"before": {"eV_against_the_top_on_the_structures_mesh": -0.25, "parting_N47–H50_Å": 1.05, "bonded": "C to 1 Ta; H to 1 Ta; N to 1 Ta"}, "top": {"eV_against_the_top_on_the_structures_mesh": 0.0, "parting_N47–H50_Å": 1.3, "bonded": "C to 1 Ta; H to 1 Ta (×2); N to 1 Ta (×2)"}, "after": {"eV_against_the_top_on_the_structures_mesh": -1.63, "parting_N47–H50_Å": 2.4, "bonded": "H to 1 Ta; N to 1 Ta (×2); H to 2 Ta"}}, "at_the_top": {"bonds_to_the_slab_Å": {"C20–Ta(s)": [2.77], "H23–Ta(s)": [2.16], "N24–Ta(s)": [2.47], "N47–Ta(s)": [2.4], "H50–Ta(s)": [2.0]}, "own_bonds_Å": {"Ta1–N6": 2.02, "C2–N6": 1.46, "N6–C7": 1.46, "Ta1–N15": 2.04, "C11–N15": 1.46, "N15–C16": 1.46, "C20–H23": 1.15, "Ta1–N24": 2.51, "C20–N24": 1.46, "N24–C25": 1.48, "Ta1–N33": 2.06, "C29–N33": 1.46, "N33–C34": 1.46, "Ta1–N42": 2.06, "C38–N42": 1.46, "N42–C43": 1.45, "Ta1–N47": 2.34, "N47–H50": 1.3}, "bader_charge_e": -0.36, "bader_charges_e": {"Ta1": 2.53, "C2": 0.34, "N6": -1.14, "C7": 0.34, "C11": 0.33, "N15": -1.11, "C16": 0.34, "C20": 0.26, "N24": -1.1, "C25": 0.28, "C29": 0.33, "N33": -1.1, "C34": 0.31, "C38": 0.32, "N42": -1.12, "C43": 0.32, "N47": -1.18}, "work_function_eV": {"clean": 4.27, "with_it": 3.4}, "d_band_centre_of_the_bonded_atoms_when_clean_eV": 0.84, "largest_move_of_a_slab_atom_Å": 0.29, "wavenumbers_cm-1": "1228i 29 33 45 58 67 81 82 106 113 120 122 143 149 168 170 175 183 191 206 210 214 224 233 236 240 243 252 261 271 277 280 291 295 303 308 315 327 332 334 343 360 384 392 398 411 421 447 518 523 525 535 539 740 801 873 921 928 938 941 962 1009 1012 1023 1025 1032 1033 1048 1055 1064 1066 1082 1095 1101 1108 1110 1113 1115 1121 1122 1127 1180 1213 1216 1221 1228 1320 1362 1376 1379 1383 1385 1390 1394 1400 1403 1409 1412 1414 1423 1425 1430 1431 1432 1434 1437 1441 1441 1444 1446 1448 1452 1455 1456 1462 1462 1497 1522 2446 2794 2836 2838 2854 2867 2869 2872 2876 2884 2887 2890 2892 2898 2899 2901 2906 2908 2939 2945 2970 2989 3022 3026 3036 3038 3048 3052 3055 3058 3292 3404", "structure_Å": "Ta1 0.00 0.00 3.60; C2 -0.62 -1.75 6.05; H3 -1.62 -1.36 5.81; H4 -0.69 -2.86 6.10; H5 -0.34 -1.39 7.06; N6 0.37 -1.33 5.07; C7 1.66 -1.91 5.41; H8 2.46 -1.49 4.80; H9 1.65 -3.01 5.27; H10 1.90 -1.72 6.47; C11 -0.42 2.91 4.62; H12 -0.28 3.29 5.65; H13 0.54 3.02 4.09; H14 -1.16 3.58 4.14; N15 -0.88 1.53 4.62; C16 -2.09 1.45 5.41; H17 -2.85 2.18 5.06; H18 -1.88 1.69 6.47; H19 -2.54 0.45 5.37; C20 2.41 -1.42 1.92; H21 2.76 -1.68 2.93; H22 2.85 -0.45 1.66; H23 2.88 -2.28 1.32; N24 0.96 -1.43 1.77; C25 0.55 -2.81 2.13; H26 0.71 -3.03 3.20; H27 1.12 -3.56 1.55; H28 -0.51 -2.96 1.91; C29 -2.39 -2.05 3.33; H30 -3.28 -2.09 3.99; H31 -2.72 -2.43 2.34; H32 -1.63 -2.72 3.73; N33 -1.91 -0.68 3.23; C34 -3.00 0.15 2.75; H35 -3.91 0.01 3.37; H36 -3.28 -0.12 1.70; H37 -2.76 1.22 2.78; C38 2.31 1.24 5.14; H39 2.38 2.32 5.33; H40 1.66 0.80 5.91; H41 3.33 0.83 5.27; N42 1.81 0.96 3.80; C43 2.64 1.67 2.84; H44 2.63 2.77 3.03; H45 3.70 1.35 2.91; H46 2.33 1.51 1.80; N47 -0.22 1.42 1.74; H48 0.01 2.35 2.09; H49 -1.23 1.35 1.55; H50 0.53 0.79 0.89; Ta(s) 3.71 -1.53 -0.53; Ta(s) 0.41 -1.14 -0.62; Ta(s) 0.10 2.14 -0.52"}}, "notes": ["Whatever has over nine atoms other than H is in a wider cell than the rest. Each energy is taken against its own cell's clean slab.", "Past the top further bonds part, to give Ta(N(CH3)2)4(NH2)* + N(CH3)2* + H*, so the path doesn't end at the equation's products, and any backward rate follows only from detailed balance."], "run_times": ["a search for a fragment's poses with the learned potential PET-MAD (218 atoms): 3,337 s on 16 vCPUs (AMD EPYC).", "a search for a step's saddles with the learned potential PET-MAD (218 atoms): 5,961 s on 16 vCPUs (Intel Xeon).", "a run of our DFT code that needed more memory, 3 runs (168 to 218 atoms): 372 to 25,413 s each on 16 vCPUs (AMD EPYC, Intel Xeon).", "rev-vdW-DF2 search for a saddle and its ends in our DFT code, with the learned potential PET-MAD choosing the steps (218 atoms): 9,950 s on 32 vCPUs (AMD EPYC).", "rev-vdW-DF2 relaxation of a slab in our DFT code (168 atoms): 202 s on 16 vCPUs (Intel Xeon).", "rev-vdW-DF2 single point on a slab in our DFT code, with a search for lower electronic states, 2 runs (168 to 218 atoms): 668 to 716 s each on 32 vCPUs (AMD EPYC, Intel Xeon).", "r²SCAN+rVV10 single point on a slab in our DFT code, with a search for lower electronic states, 2 runs (168 to 218 atoms): 771 to 951 s each on 16 vCPUs (Intel Xeon).", "optB88-vdW single point on a slab in our DFT code, with a search for lower electronic states, 2 runs (168 to 218 atoms): 178 to 352 s each on 16 vCPUs (AMD EPYC, Intel Xeon).", "RPBE single point on a slab in our DFT code, with a search for lower electronic states, 2 runs (168 to 218 atoms): 332 to 539 s each on 16 vCPUs (Intel Xeon).", "rev-vdW-DF2 single point on a slab in our DFT code, with a search for lower electronic states (168 atoms): 150 s on 16 vCPUs (AMD EPYC).", "searches for saddles and their ends with a learned potential, and not DFT (218 atoms): 67 s on one shared H100.", "rev-vdW-DF2 search for a saddle and its ends in our DFT code, with the learned potential PET-MAD choosing the steps (218 atoms): 6,028 s on 16 vCPUs (AMD EPYC).", "rev-vdW-DF2 force constants of an adsorbate by finite differences in our DFT code, 9 runs (218 atoms): 2,717 to 13,631 s each on 16 vCPUs (AMD EPYC, Intel Xeon)."]}